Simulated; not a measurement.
{"formula": "Sc2Fe3Si", "space_group": "R-3m", "property": "relaxed structure and formation energy", "method": {"name": "r²SCAN", "program": "dft", "known_error": "On magnetic metals in our tests, it missed measured formation enthalpies by 0.08 eV per atom and volumes by 2% on average. Its competing phases and elements may have used any of our builds. Put on one zero, their energies agreed within 0.13 meV per atom in nine of ten, but about one magnetic run in fifty ended in another state."}, "notes": ["A learned potential took the relaxation's first steps, and DFT finished it. No distortion of lower symmetry was looked for, except any that an order of spins or orbitals brings, so the crystal may be unstable against one.", "The hull is built from a list of measured and predicted phases of these elements, in the same method. Most of those were relaxed by a learned potential and then loosely by DFT, which in a few left the potential's cell as it was.", "In our tests the cohesive energies of 22 transition metals missed by 0.4 eV per atom on average, and a compound carries its elements' errors in proportion.", "The states at the Fermi level are averaged over about 0.1 eV.", "The formation energy is relative to hcp Sc (ferromagnetic in r²SCAN, unlike the real metal; the moments lower that metal by about 40 meV per Sc atom), ferromagnetic bcc Fe and diamond Si.", "r²SCAN puts the magnetic metals Cr, Fe and Co too low in energy beside many of their compounds, so one that has been made can seem unstable, most of all where that element is among its competing phases. In our tests, the formation energies of CoSb, Co₂P, Zr₂Co, HfCo₂, FeGe, FeSi and Cr₃Si lay about 0.1 to 0.2 eV per atom above measured ones, but those of Pt's alloys with Cr or Fe (CrPt₃, FePt, FePt₃ and Fe₃Pt) lay about as far below.", "r²SCAN can give a metal moments that are too large, or that the real one lacks, and can choose the wrong order."], "structure": {"cell": {"a": 4.986, "c": 12.122}, "sites": [["Sc", "6c", 0, 0, 0.3768], ["Fe", "9d", 0.5, 0, 0.5], ["Si", "3a", 0, 0, 0]], "relaxed_in": "r²SCAN", "before_relaxation": {"source": "a calculated one from the Alexandria database", "space_group": "R-3m", "cell": {"a": 4.97, "c": 11.882}, "sites": [["Sc", "6c", 0, 0, 0.3766], ["Fe", "9d", 0.5, 0, 0.5], ["Si", "3a", 0, 0, 0]]}}, "values": {"formation_energy_eV_per_atom": -0.412, "energy_above_hull_meV_per_atom": 21, "cohesive_energy_eV_per_atom": 4.87, "band_gap_eV": 0.0, "states_at_fermi_level_per_eV_per_atom": 0.55, "unenhanced_sommerfeld_coefficient_mJ_per_K2_per_mol_of_atoms": 1.3, "density_g_per_cm3": 5.45, "volume_Å3_per_atom": 14.5, "magnetic_order": "antiferromagnetic", "kind_of_order_is_decided_in_this_method": true, "net_moment_μB_per_formula_unit": 0.0, "dimensions_of_bonding": 3, "is_polar": false, "nearest_neighbours_Å": {"Fe–Si": 2.48, "Sc–Fe": 2.91}, "neighbours": {"Sc": "9 Fe (6 at 2.91 and 3 at 2.93 Å), 3 Si at 2.93 Å and 4 Sc (1 at 2.99 and 3 at 3.07 Å)", "Fe": "2 Si at 2.48 Å, 4 Fe at 2.49 Å and 6 Sc (4 at 2.91 and 2 at 2.93 Å) [icosahedron]", "Si": "6 Fe at 2.48 Å and 6 Sc at 2.93 Å [icosahedron]"}, "lowest_mixture_of_other_formulas": [{"formula": "Sc5Si3", "space_group": "P6_3/mcm", "share_of_atoms": 0.444, "formation_energy_eV_per_atom": -0.81, "structure_is_from": "the Materials Project"}, {"formula": "Fe", "share_of_atoms": 0.287}, {"formula": "Sc6Fe23", "space_group": "Fm-3m", "share_of_atoms": 0.269, "formation_energy_eV_per_atom": -0.105, "structure_is_by_analogy": true}], "energy_above_that_mixture_meV_per_atom": -25}, "notes_on_the_results": {"notes": ["The crystal lies 21 meV per atom above another structure of this formula, one from the Materials Project in space group P6_3/mmc. That structure has a formation energy of −0.434 eV per atom and 14.6 Å³ per atom, and is listed with 12 atoms in its primitive cell. On its own mesh of k-points, that structure's gap is zero in r²SCAN. The Materials Project or the COD lists a sample in that space group."]}, "run_times": {"relaxation_and_ground_state": ["The learned potential PET-OMat, first guess at the structure, which DFT may not use (6 atoms): 20 s on 4 vCPUs (Intel Xeon).", "r²SCAN single point, 4 runs (6 atoms, spin-polarised): from 13 s (5×5×5 k-mesh) to 27 s (8×8×8 k-mesh, light settings) on 4 vCPUs (Intel Xeon), summing to 81 s.", "r²SCAN relaxation, 3 runs (spin-polarised): from 8 s (6 atoms, 8×8×8 k-mesh, 6 steps) to 18 s (6 atoms, 432 k-points, 7 steps) on 16 vCPUs, summing to 37 s.", "r²SCAN single point, 7 runs: from 5 s (6 atoms, 8×8×8 k-mesh, light settings) to 40 s (6 atoms, 448 k-points, spin-polarised, light settings) on 4 vCPUs (Intel Xeon), summing to 2.6 min.", "r²SCAN single point, 9 runs (spin-polarised): from 7 s to 19 s (both of those: 12 atoms, 256 k-points, light settings) on 16 vCPUs, summing to 1.9 min.", "r²SCAN single point with band energies (12 atoms, 500 k-points, bands at 150 k-points, spin-polarised): 17 s on 16 vCPUs (AMD EPYC).", "Together these used 63 vCPU-minutes."]}}